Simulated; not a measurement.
{"material": "amorphous SiO₂/largely crystalline HfO₂ with an oxide layer of Po, at 3.6×10¹⁴ cations/cm²", "family": "thinner and thicker dipole layers between amorphous silica and largely crystalline hafnia", "design": {"dopant": "Po", "codopant": null, "share": 50, "cations": 4}, "added_cations_1e14_per_cm2": {"Po": 3.63}, "method": "Learned potentials made this structure. NEP89 quenched the two films, and PET-MAD relaxed them, and then, with every mass set to 25 u, melted the middle of the stack at 5000 K, held it at 3200 K for 4.5 ps, cooled it to 1400 K in 9 ps and then to 100 K, and relaxed it. r²SCAN at 500 eV (PAW, Γ point, dipole correction) then relaxed it for up to 12 steps, towards 0.12 eV/Å. Atoms tagged 0 stayed where the potentials put them, and those tagged 2 moved as one body. The undoped stacks' and crystalline oxides' values were calculated beforehand in the DFT code, with the same PAW files. A threshold shift is the vacuum step of a blank, which is the same stack with a layer of HfO₂, less this stack's. The blank's layer has as many cations as this one. What HSE06 adds to the blank is taken from a blank with eight. No cell was tested for whether bonds still join the silica to the hafnia.", "check_against_measurements": "At this dose the method failed its check. With La, Al and Y, mean shifts from the blank were 0.165 V off, where predicting no shift gives 0.166, though the three came out in the measured order. From the stack with no layer, which wasn't the check's zero, they were 0.05 V off. The measured values were interpolated or scaled from other doses, and the other elements and quantities are unchecked at this one. No measured shift was compared for Po.", "limits": "There is no silicon channel, gate metal or fixed charge, and the layer was put at the interface by hand. The potentials have no explicit long-range electrostatics. PET-MAD's energies favour large dipoles more than r²SCAN's do, so it probably exaggerates differences between layers. The slab's free faces can set its gap. The melt's height is fixed by an assumed volume for each oxide, which the added thickness mostly repeats.", "note": "This is one small glass. Its step scatters from glass to glass by 0.6 to 1.2 V, depending on the layer, so only the mean of many is a prediction. A state's shares are as the DFT code divides it among the atoms, and another division would give other shares.", "zero_of_the_shifts": "The blank only adds HfO₂ to HfO₂, which should shift nothing, yet its vacuum step lies 0.21 ± 0.05 V from that of the stack with no layer, for an unknown cause. So the zero of these shifts is unsure by about that much, and those from the blank were mostly more negative than the measured ones.", "threshold_shift_of_all_cells_V": {"mean": -0.795, "standard_error": 0.072, "cells": 125, "mean_from_the_stack_with_no_layer": -0.567}, "r2SCAN": {"vacuum_step_hafnia_less_silica_eV": -1.277, "slab_gap_eV": 2.561, "highest_filled_state_shares": {"O": 0.4, "Si": 0.01, "Hf": 0.02, "Po": 0.57}, "lowest_empty_state_shares": {"O": 0.44, "Si": 0.02, "Hf": 0.05, "Po": 0.49}, "threshold_shift_V": -0.12, "largest_force_left_eV_per_angstrom": 0.75, "dopants": {"Po": {"effective_coordination_number": 3.33, "oxygen_bond_angstrom": 2.11, "share_of_its_oxygens_on_Si": 0.33, "share_of_its_oxygens_on_Hf": 0.67}}, "Si_O_Si_bridges": 43, "oxygens_on_one_Si": 10, "O_O_bonds": 1}, "structure_from_the_learned_potentials": {"cell_angstrom": [10.5, 10.5, 28.0], "elements": "O Si Si Si O O O Si O O O Si Si O Si O Si Si Si O Si O O Si O O O Si Si O O O O O Si O O Si O O Si O O O O Si O O Si O O O O Si O Si O O O Si Si O O Si O O O O O O O O O O O O O O O Hf O O O Hf O O O Hf O O Hf O Hf O O O O Hf O O O Hf O O Hf O O Hf Hf Hf O O O Hf O Hf O O O O O Hf Hf Hf Hf O O O Hf Hf O O Hf O O O Hf Hf Hf O Hf O O O Po O O Po O Po O O O O Po O", "tags": "001111000001101110010001101001100011101001111100110101001111100011011110122121111112121212212111211222211221211221212212121221111222122211212221111111111111", "positions_angstrom": [[3.377, 3.662, 5.834], [4.443, 4.417, 6.817], [7.206, 6.637, 8.934], [7.48, 10.351, 15.141], [6.756, 5.677, 10.157], [4.18, 0.745, 14.212], [4.053, 10.207, 8.282], [3.452, 9.07, 7.279], [10.32, 10.194, 5.647], [0.429, 7.787, 6.93], [9.6, 4.135, 7.145], [5.141, 10.494, 13.084], [4.989, 0.75, 10.153], [0.727, 4.237, 5.19], [3.244, 8.111, 12.489], [6.445, 0.918, 9.458], [0.635, 7.897, 11.377], [1.226, 7.245, 8.279], [0.24, 4.218, 8.264], [3.863, 6.792, 11.743], [5.361, 7.169, 6.762], [0.87, 9.965, 8.102], [9.397, 2.346, 5.156], [8.319, 8.412, 11.068], [0.759, 1.249, 10.0], [4.699, 8.564, 6.375], [8.312, 2.027, 10.904], [9.644, 3.925, 5.558], [10.428, 0.563, 8.777], [1.992, 8.736, 11.691], [9.012, 0.036, 9.326], [4.219, 6.012, 6.695], [7.773, 5.666, 7.789], [6.551, 6.678, 5.77], [1.318, 2.346, 11.048], [4.004, 1.934, 9.779], [9.901, 3.822, 9.615], [0.819, 9.331, 6.602], [7.013, 4.121, 17.23], [2.749, 7.837, 8.117], [1.814, 3.294, 6.036], [8.216, 7.742, 9.578], [2.349, 1.724, 12.168], [5.004, 7.955, 15.114], [3.592, 4.897, 13.518], [4.418, 5.336, 12.196], [6.019, 4.172, 6.425], [0.948, 5.666, 8.375], [7.822, 0.612, 10.249], [4.247, 9.829, 9.704], [9.992, 1.498, 7.524], [9.807, 8.823, 11.531], [1.41, 1.772, 5.626], [3.649, 3.488, 9.783], [2.364, 9.515, 6.151], [7.235, 5.285, 6.28], [7.795, 7.199, 12.069], [2.073, 3.536, 10.235], [0.706, 7.603, 9.792], [9.24, 3.355, 11.023], [7.288, 5.682, 11.668], [4.112, 3.984, 8.342], [5.928, 7.349, 8.29], [10.37, 1.303, 5.942], [6.014, 5.418, 12.64], [0.06, 2.948, 11.92], [1.483, 3.366, 7.634], [7.49, 9.805, 11.194], [5.237, 0.907, 11.759], [8.43, 4.53, 11.799], [4.387, 4.283, 10.983], [8.346, 4.826, 5.163], [7.015, 6.768, 17.087], [3.42, 5.284, 21.026], [10.419, 0.033, 21.023], [5.296, 1.349, 18.996], [6.919, 7.811, 20.836], [1.768, 6.657, 19.134], [2.659, 7.735, 13.95], [1.648, 0.034, 17.516], [5.157, 6.627, 19.128], [1.614, 1.389, 19.138], [4.485, 9.128, 12.585], [10.42, 3.81, 22.412], [6.586, 0.477, 16.353], [8.668, 2.516, 22.783], [8.604, 1.511, 19.147], [1.67, 1.146, 21.306], [6.568, 10.349, 13.791], [5.169, 7.768, 22.791], [3.42, 3.808, 22.409], [5.335, 9.127, 18.608], [5.171, 1.145, 21.306], [0.367, 9.187, 16.916], [1.696, 9.218, 19.074], [0.001, 1.449, 17.088], [3.418, 2.557, 20.822], [7.072, 8.053, 18.791], [3.327, 9.437, 17.133], [1.674, 4.956, 22.843], [3.42, 0.03, 21.02], [8.67, 6.402, 21.323], [1.669, 2.516, 22.777], [3.341, 1.478, 17.145], [1.63, 5.377, 17.551], [8.67, 10.212, 22.84], [10.42, 5.286, 21.03], [3.421, 8.036, 18.703], [10.419, 9.065, 22.418], [3.59, 6.386, 15.092], [3.387, 6.688, 17.134], [5.17, 2.515, 22.778], [10.412, 2.561, 20.825], [10.34, 2.703, 18.762], [5.17, 4.955, 22.842], [10.398, 8.187, 18.629], [10.411, 7.812, 20.837], [8.667, 7.769, 22.798], [0.414, 6.717, 12.532], [6.918, 2.559, 20.823], [5.166, 3.823, 18.993], [8.669, 1.149, 21.308], [7.049, 2.793, 18.813], [5.172, 6.397, 21.319], [6.921, 3.808, 22.411], [1.57, 5.728, 15.384], [10.427, 6.609, 17.31], [10.35, 4.023, 17.016], [4.93, 0.182, 17.391], [3.42, 9.064, 22.415], [6.922, 5.284, 21.028], [1.671, 10.211, 22.837], [8.73, 5.373, 17.473], [5.169, 10.211, 22.838], [1.667, 7.769, 22.79], [8.672, 4.957, 22.844], [5.228, 5.258, 17.582], [3.354, 2.814, 18.692], [6.92, 9.063, 22.417], [1.592, 3.902, 18.931], [1.67, 6.398, 21.32], [6.921, 0.031, 21.023], [3.418, 7.809, 20.835], [8.637, 9.153, 18.671], [0.126, 7.062, 14.687], [9.041, 5.832, 15.201], [7.94, 8.825, 15.423], [10.023, 2.343, 15.347], [8.772, 0.802, 14.831], [2.982, 2.372, 13.993], [3.407, 4.238, 17.164], [8.607, 6.606, 19.144], [8.756, 4.01, 19.011], [1.349, 1.448, 14.848], [6.795, 7.044, 14.955], [5.342, 5.436, 15.527]]}, "structure_after_r2SCAN": {"cell_angstrom": [10.5, 10.5, 28.0], "elements": "O Si Si Si O O O Si O O O Si Si O Si O Si Si Si O Si O O Si O O O Si Si O O O O O Si O O Si O O Si O O O O Si O O Si O O O O Si O Si O O O Si Si O O Si O O O O O O O O O O O O O O O Hf O O O Hf O O O Hf O O Hf O Hf O O O O Hf O O O Hf O O Hf O O Hf Hf Hf O O O Hf O Hf O O O O O Hf Hf Hf Hf O O O Hf Hf O O Hf O O O Hf Hf Hf O Hf O O O Po O O Po O Po O O O O Po O", "tags": "001111000001101110010001101001100011101001111100110101001111100011011110122121111112121212212111211222211221211221212212121221111222122211212221111111111111", "positions_angstrom": [[3.377, 3.662, 5.834], [4.443, 4.417, 6.817], [7.218, 6.647, 8.921], [7.807, 9.956, 14.881], [6.793, 5.652, 10.11], [4.596, 0.639, 14.249], [4.053, 10.207, 8.282], [3.452, 9.07, 7.279], [10.32, 10.194, 5.647], [0.429, 7.787, 6.93], [9.6, 4.135, 7.145], [5.348, 10.365, 13.026], [5.079, 0.729, 10.138], [0.727, 4.237, 5.19], [3.352, 8.039, 12.42], [6.504, 0.888, 9.384], [0.696, 7.86, 11.382], [1.226, 7.245, 8.279], [0.24, 4.218, 8.264], [3.971, 6.733, 11.637], [5.361, 7.169, 6.762], [0.87, 9.965, 8.102], [9.397, 2.346, 5.156], [8.397, 8.379, 11.036], [0.754, 1.206, 10.011], [4.699, 8.564, 6.375], [8.36, 1.967, 10.879], [9.644, 3.925, 5.558], [10.428, 0.563, 8.777], [2.082, 8.663, 11.646], [9.024, -0.013, 9.27], [4.219, 6.012, 6.695], [7.773, 5.666, 7.789], [6.551, 6.678, 5.77], [1.371, 2.2, 11.151], [4.069, 1.875, 9.737], [9.931, 3.797, 9.603], [0.819, 9.331, 6.602], [7.231, 3.74, 17.023], [2.749, 7.837, 8.117], [1.814, 3.294, 6.036], [8.263, 7.721, 9.538], [2.279, 1.463, 12.281], [5.326, 7.691, 14.953], [3.689, 4.832, 13.41], [4.491, 5.263, 12.108], [6.019, 4.172, 6.425], [0.948, 5.666, 8.375], [7.855, 0.57, 10.206], [4.315, 9.802, 9.652], [9.992, 1.498, 7.524], [9.869, 8.809, 11.508], [1.41, 1.772, 5.626], [3.685, 3.418, 9.782], [2.364, 9.515, 6.151], [7.235, 5.285, 6.28], [7.878, 7.141, 12.009], [2.146, 3.393, 10.334], [0.71, 7.602, 9.777], [9.3, 3.292, 11.009], [7.36, 5.633, 11.601], [4.112, 3.984, 8.342], [5.928, 7.349, 8.29], [10.37, 1.303, 5.942], [6.093, 5.371, 12.57], [0.085, 2.878, 11.918], [1.483, 3.366, 7.634], [7.529, 9.746, 11.114], [5.385, 0.834, 11.72], [8.479, 4.478, 11.752], [4.512, 4.225, 10.894], [8.346, 4.826, 5.163], [7.284, 6.382, 16.88], [3.694, 4.802, 20.772], [10.693, -0.449, 20.769], [5.532, 0.86, 18.716], [7.193, 7.329, 20.582], [2.024, 6.215, 18.94], [2.844, 7.628, 13.894], [1.848, -0.384, 17.012], [5.458, 6.188, 18.922], [1.898, 0.91, 18.837], [4.567, 9.08, 12.471], [10.694, 3.328, 22.158], [6.962, 0.056, 16.157], [8.942, 2.034, 22.529], [8.886, 1.042, 18.913], [1.943, 0.665, 21.052], [6.805, 10.003, 13.599], [5.443, 7.287, 22.538], [3.694, 3.327, 22.155], [5.606, 8.698, 18.296], [5.445, 0.664, 21.052], [0.601, 8.628, 16.581], [1.929, 8.774, 18.748], [0.288, 1.1, 16.78], [3.692, 2.076, 20.568], [7.32, 7.619, 18.56], [3.593, 9.032, 16.881], [1.947, 4.474, 22.589], [3.693, -0.451, 20.766], [8.943, 5.92, 21.069], [1.943, 2.034, 22.523], [3.632, 1.116, 16.827], [1.88, 4.945, 17.364], [8.944, 9.731, 22.586], [10.694, 4.804, 20.776], [3.668, 7.675, 18.465], [10.692, 8.584, 22.164], [3.786, 6.203, 14.928], [3.656, 6.297, 16.985], [5.444, 2.033, 22.524], [10.686, 2.079, 20.571], [10.642, 2.247, 18.491], [5.444, 4.473, 22.588], [10.669, 7.761, 18.436], [10.684, 7.331, 20.583], [8.941, 7.288, 22.544], [0.489, 6.697, 12.508], [7.192, 2.077, 20.569], [5.432, 3.347, 18.768], [8.943, 0.667, 21.054], [7.317, 2.31, 18.529], [5.446, 5.916, 21.066], [7.195, 3.326, 22.157], [1.787, 5.546, 15.271], [10.655, 6.208, 17.166], [10.696, 3.7, 16.87], [5.199, -0.238, 17.038], [3.694, 8.582, 22.161], [7.196, 4.802, 20.774], [1.945, 9.729, 22.583], [8.986, 4.932, 17.254], [5.442, 9.729, 22.584], [1.941, 7.288, 22.536], [8.945, 4.475, 22.59], [5.455, 4.828, 17.374], [3.61, 2.354, 18.446], [7.194, 8.582, 22.164], [1.872, 3.451, 18.765], [1.944, 5.917, 21.066], [7.194, -0.451, 20.769], [3.691, 7.327, 20.581], [8.909, 8.699, 18.449], [0.317, 6.884, 14.739], [9.274, 5.525, 15.09], [8.218, 8.393, 15.127], [9.958, 2.089, 15.155], [9.159, 0.256, 14.499], [2.737, 1.656, 14.291], [3.639, 3.828, 16.986], [8.834, 6.136, 18.939], [9.002, 3.516, 18.75], [1.934, 0.006, 14.928], [7.024, 6.651, 14.787], [5.53, 5.138, 15.358]]}, "run_times": ["melt and quench of 2 cells with the learned potential PET-MAD, 64 runs (156 atoms): 1,996 to 5,693 s each on 4 vCPUs (AMD EPYC, Intel Xeon).", "r²SCAN relaxation, 128 runs (156 atoms): 351 to 2,498 s each on 16 vCPUs (AMD EPYC, Intel Xeon).", "HSE06 single point, 4 runs (156 atoms): 860 to 1,402 s each on 16 vCPUs (AMD EPYC, Intel Xeon)."]}